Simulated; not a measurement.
{"formula": "BaAg3S3", "space_group": "P6_3/m", "property": "orbital make-up of the electronic states", "method": {"name": "r²SCAN+rVV10, with Löwdin's projections of the states", "program": "our DFT code", "known_error": "In our tests on 61 crystals, our DFT code and VASP agreed within 0.05 eV on a centre and 1 point on a share nine times in ten, but another choice of orbitals often changes a share by 10 to 60% of itself, and typically moves a centre by 0.1 eV, or by 0.3 for an early metal's d and 0.7 for a metal's p."}, "notes": ["Our DFT code projects the states on free atoms' orbitals, made orthogonal by Löwdin's method, and our own script averages over energy, so counts and shares are approximate.", "A shell's centre is the mean energy of the middle 80% of its filled states, over all its element's atoms, and its marks are the means around their 10% and 90% points. Its count includes its share of the bonds, so a formally empty shell has one too.", "Energies are from the Fermi level, and states are counted down to −12 eV, or −17 for Ba 5p and S 3p. A shell may have gaps between its marks, so its centre is a mean and needn't be a level. Weight in a distant band can pull a mark far out, and the centre too.", "Densities of states are of both spins, and are converged to about 5%, except beside narrow peaks and in dips. Those at the Fermi level are averaged over about 0.1 eV, so beside a steep edge they take in its tail.", "The rest of the states lies in shells that aren't named, such as most elements' outer s, or in no orbital, as between the atoms. Most metals' empty p shells aren't projected on, so their neighbours' counts and shares take in part of that weight.", "The empty d shell of Ba is projected on for the shares, and not for the counts.", "The d shell of Ba is wide enough to take in part of the neighbours' states, so its weight at the Fermi level can be too high.", "These states are calculated without spin–orbit coupling, which would split Ba 5p."], "values": {"filled_shells": {"Ag 4d": {"electrons_per_atom": 9.7, "centre_eV": -3.53, "lower_mark_eV": -4.8, "upper_mark_eV": -1.6}, "Ba 5p": {"electrons_per_atom": 6.0, "centre_eV": -12.46, "lower_mark_eV": -13.4, "upper_mark_eV": -11.7}, "S 3p": {"electrons_per_atom": 5.1, "centre_eV": -2.51, "lower_mark_eV": -4.9, "upper_mark_eV": -0.4}}, "states_at_the_fermi_level_per_eV_per_atom": 0.41, "mean_states_per_eV_per_atom_in_ranges_from_the_fermi_level": {"−1.5 to 0 eV": 0.84, "−0.3 to 0 eV": 0.62, "0 to 0.3 eV": 0.33, "0 to 1.5 eV": 0.095}, "shares_at_the_fermi_level_percent": {"S 3p": 63, "Ag 4d": 29, "Ba 5d": 3, "the rest": 4}, "states_at_the_fermi_level_per_eV_per_atom_of_its_element": {"Ag 4d": 0.28, "Ba 5d": 0.098, "S 3p": 0.6}}, "structure": {"cell": {"a": 9.904, "c": 4.186}, "sites": [["Ag", "6h", 0.3314, 0.0348, 0.25], ["Ba", "2c", "1/3", "2/3", 0.25], ["S", "6h", 0.4132, 0.3105, 0.25]], "relaxed_in": "r²SCAN+rVV10", "starting_structure": "a calculated one from the Alexandria database"}, "ground_state": {"method": "r²SCAN+rVV10", "program": "our DFT code", "energy_above_hull_meV_per_atom": 123, "magnetic_order": "none"}, "notes_on_the_results": {"notes": ["Within 1.5 eV of the Fermi level the density of states, per eV and atom and averaged over about 0.1 eV, is highest (1.23) at −0.60 eV. It stays above half of that from −1.03 to −0.18 eV. Within 1.5 eV of the Fermi level it is lowest (0.000) at the upper end of that range."]}, "run_times": {"this_property": ["Our DFT code, r²SCAN+rVV10 single point with density of states, 2 runs (14 atoms, 144 k-points, 1,024-point k-mesh for the density of states): 43 to 51 s each on 16 vCPUs (Intel Xeon).", "Of these, the runs added for the analysis of the shells (methods run: r²SCAN+rVV10) used 14 vCPU-minutes.", "Of these, the runs added for the analysis of the Fermi level (methods run: r²SCAN+rVV10) used 11 vCPU-minutes.", "A calculation may also rest on runs that weren't added for it."]}}